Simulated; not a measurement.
{"formula": "Pt2NiAl", "space_group": "Cmmm", "property": "magnetic ground state among collinear orders", "method": {"name": "r²SCAN", "program": "dft", "known_error": "On metals of V to Ni other than oxides and halides in our tests, it told rightly whether a magnet has a net moment or is an antiferromagnet in 82 of 96, made strong magnets' net moments 14% too large on average, and gave moments to 13 of 22 that have no magnetic order. Its competing phases and elements may have used any of our builds. Put on one zero, their energies agreed within 0.13 meV per atom in nine of ten, but about one magnetic run in fifty ended in another state."}, "notes": ["The moments are spins alone, and a site's is that within a sphere whose radius is about 0.4 of its atom's shortest bond.", "The values with spin–orbit coupling rest on a further run, with no atom moved and the spins started along c. All the others leave it out.", "Moments that are too large can reverse the polarisation's sign, as they do in iron.", "In our tests r²SCAN made most magnetic metals' net moments too large, a few by over half. A weak moment can be several times too large, and even a large one may not be real."], "caution": "Some of these results are doubtful; see the notes after them.", "structure": {"cell": {"a": 5.519, "b": 6.965, "c": 2.826}, "sites": [["Pt", "4e", 0.25, 0.25, 0], ["Ni", "2c", 0.5, 0, 0.5], ["Al", "2d", 0, 0, 0.5]], "relaxed_in": "r²SCAN", "starting_structure": "a calculated one from the Alexandria database"}, "values": {"magnetic_order": "ferromagnetic", "kind_of_order_is_decided_in_this_method": false, "net_moment_μB_per_formula_unit": 0.85, "magnetisation_T": 0.18, "site_moments_μB": {"Pt": 0.11, "Ni": 0.72}, "spin_polarisation_at_fermi_level_percent": -44, "with_spin_orbit": {"sizes_of_spin_moments_μB": {"Ni": 0.64}, "net_spin_moment_μB_per_formula_unit": 0.76}, "without_it_on_the_same_k_points": {"sizes_of_spin_moments_μB": {"Ni": 0.69}, "net_spin_moment_μB_per_formula_unit": 0.82}, "list_of_orders": [{"order": "parallel spins", "energy_meV_per_magnetic_atom": 0}, {"order": "spins opposed in half of the Ni–Ni pairs at 2.83 Å and all at 4.44 Å", "energy_meV_per_magnetic_atom": 2.9}, {"order": "spins opposed in half of the Ni–Ni pairs at 2.83 Å and half at 4.44 Å", "energy_meV_per_magnetic_atom": 9.3}, {"order": "spins opposed in half of the Ni–Ni pairs at 2.83 Å and none at 4.44 Å", "energy_meV_per_magnetic_atom": 12.5}, {"order": "spins opposed in all of the Ni–Ni pairs at 2.83 Å and none at 4.44 Å (0.6 μB on Ni)", "energy_meV_per_magnetic_atom": 26}]}, "ground_state": {"method": "r²SCAN", "program": "dft", "energy_above_hull_meV_per_atom": 45}, "notes_on_the_results": {"notes": ["By their coarse meshes of k-points, the list's energies can be several meV off.", "The polarisation is averaged over about 0.1 eV, and is negative since it favours the minority spin.", "The crystal lies 45 meV per atom above another structure of this formula, one from Alexandria in space group P4/mmm.", "The magnetic order is undecided, since the lowest states are too close to rank with confidence. One of them has opposed spins and no net moment, and the values are for another.", "This is the lowest state found from ten collinear starts. The list's distances and energies, per Ni, are from rougher runs with fewer k-points, on the structure relaxed from parallel spins. With the two compared states relaxed and with the full k-points, the best other state lies 1.6 meV per Ni higher. The best other state turns over less often than the simplest orders do, as with two layers up and two down, or unevenly, as with one spin in four. Against parallel spins, the lowest of the simplest lies at +17.9 meV per Ni with the full k-points. The list leaves out further states, from +17.9 up."]}}